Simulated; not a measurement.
{"series": "Ions by the loss of X from AlIX2, in the gas", "what_changes": "the ligand X", "about": "These values are gathered from the members' own records, and the series may have further members that aren't given here. A pair of members is compared in the methods that have both. The methods disagree on it if two put it in opposite orders, each by more than any stated margin, and it's otherwise too close to tell if one is within that margin. Signs are counted likewise. A percentage is null where the mean size is within the margin. Agreement between methods doesn't show that they're right.", "quantities": [{"quantity": "the threshold at 0 K of dissociative attachment, with the electron on what is lost, in eV", "methods_and_checks": ["A threshold is the least energy that an electron has to bring for the parts at rest, with no barrier or resonance calculated, and a negative one means that the step gives out energy. Single points in PySCF, in a triple-zeta basis with diffuse functions (quadruple zeta for CCSD(T)), on ωB97X-D3(BJ) structures, with a shared spin–orbit shift and, unless the value is vertical, zero-point energy. A member may never have been made. Each ion has the lowest form that any start reached. Other isomers weren't searched for, and may lie lower. Thresholds of attachment aren't checked against measurements."], "members": [{"member": "e⁻ + AlH2I → AlHI + H⁻ (X = H)", "ωB97M-V": 2.78, "PBE0-D3(BJ)": 2.69, "r²SCAN-D4": 2.63, "B2GP-PLYP-D3(BJ)": 2.88, "CCSD(T)": 2.78}, {"member": "e⁻ + AlMe2I → AlMeI + CH3⁻ (X = Me)", "ωB97M-V": 3.52, "PBE0-D3(BJ)": 3.41, "r²SCAN-D4": 3.33, "B2GP-PLYP-D3(BJ)": 3.44, "CCSD(T)": 3.43}, {"member": "e⁻ + AlF2I → AlFI + F⁻ (X = F)", "ωB97M-V": 3.22, "PBE0-D3(BJ)": 3.05, "r²SCAN-D4": 3.12, "B2GP-PLYP-D3(BJ)": 3.14, "CCSD(T)": 3.27}, {"member": "e⁻ + AlBr2I → AlBrI + Br⁻ (X = Br)", "ωB97M-V": 0.9, "PBE0-D3(BJ)": 0.79, "r²SCAN-D4": 0.76, "B2GP-PLYP-D3(BJ)": 0.87, "CCSD(T)": 0.9}], "agreement": {"margin": 0.05, "all methods": {"on_each_member's_sign": {"agree": 4, "disagree": 0}, "on_each_pair's_order": {"agree": 6, "disagree": 0}}, "PBE0-D3(BJ) against ωB97M-V": {"on_each_member's_sign": {"agree": 4, "disagree": 0}, "on_each_pair's_order": {"agree": 6, "disagree": 0}, "mean_difference": -0.12, "mean_absolute_difference_as_percent_of_the_mean_size": 4.6, "mean_absolute_difference_in_changes_between_members_as_percent_of_their_mean_size": 2.9}, "r²SCAN-D4 against ωB97M-V": {"on_each_member's_sign": {"agree": 4, "disagree": 0}, "on_each_pair's_order": {"agree": 6, "disagree": 0}, "mean_difference": -0.145, "mean_absolute_difference_as_percent_of_the_mean_size": 5.6, "mean_absolute_difference_in_changes_between_members_as_percent_of_their_mean_size": 3.4}, "B2GP-PLYP-D3(BJ) against ωB97M-V": {"on_each_member's_sign": {"agree": 4, "disagree": 0}, "on_each_pair's_order": {"agree": 6, "disagree": 0}, "mean_difference": -0.0225, "mean_absolute_difference_as_percent_of_the_mean_size": 2.8, "mean_absolute_difference_in_changes_between_members_as_percent_of_their_mean_size": 7.1}, "CCSD(T) against ωB97M-V": {"on_each_member's_sign": {"agree": 4, "disagree": 0}, "on_each_pair's_order": {"agree": 6, "disagree": 0}, "mean_difference": -0.01, "mean_absolute_difference_as_percent_of_the_mean_size": 1.3, "mean_absolute_difference_in_changes_between_members_as_percent_of_their_mean_size": 5.1}}}, {"quantity": "the threshold at 0 K of dissociative ionisation, in eV", "methods_and_checks": ["A threshold is the least energy that an electron has to bring for the parts at rest, with no barrier or resonance calculated, and a negative one means that the step gives out energy. Single points in PySCF, in a triple-zeta basis with diffuse functions (quadruple zeta for CCSD(T)), on ωB97X-D3(BJ) structures, with a shared spin–orbit shift and, unless the value is vertical, zero-point energy. A member may never have been made. Each ion has the lowest form that any start reached. Other isomers weren't searched for, and may lie lower. The check that follows covers only the members that are marked as within it. On 16 measured thresholds of dissociative ionisation (of halomethanes, three hydrides and three carbonyls), ωB97M-V is off by a mean of 0.25 eV (2.1%), which passes the limit of 3% that was set beforehand, as do its trends."], "members": [{"member": "e⁻ + AlH2I → AlHI⁺ + H + 2 e⁻ (X = H)", "ωB97M-V": 10.58, "PBE0-D3(BJ)": 10.5, "r²SCAN-D4": 10.58, "B2GP-PLYP-D3(BJ)": 10.47, "CCSD(T)": 10.61}, {"member": "e⁻ + AlMe2I → AlMeI⁺ + CH3 + 2 e⁻ (X = Me)", "ωB97M-V": 10.18, "PBE0-D3(BJ)": 10.11, "r²SCAN-D4": 10.01, "B2GP-PLYP-D3(BJ)": 10.04, "CCSD(T)": 10.18}, {"member": "e⁻ + AlF2I → AlFI⁺ + F + 2 e⁻ (X = F)", "ωB97M-V": 14.25, "PBE0-D3(BJ)": 14.14, "r²SCAN-D4": 14.3, "B2GP-PLYP-D3(BJ)": 14.21, "CCSD(T)": 14.35}, {"member": "e⁻ + AlBr2I → AlBrI⁺ + Br + 2 e⁻ (X = Br)", "ωB97M-V": 11.44, "PBE0-D3(BJ)": 11.5, "r²SCAN-D4": 11.57, "B2GP-PLYP-D3(BJ)": 11.41, "CCSD(T)": 11.49}], "agreement": {"margin": 0.05, "all methods": {"on_each_member's_sign": {"agree": 4, "disagree": 0}, "on_each_pair's_order": {"agree": 6, "disagree": 0}}, "PBE0-D3(BJ) against ωB97M-V": {"on_each_member's_sign": {"agree": 4, "disagree": 0}, "on_each_pair's_order": {"agree": 6, "disagree": 0}, "mean_difference": -0.05, "mean_absolute_difference_as_percent_of_the_mean_size": 0.7, "mean_absolute_difference_in_changes_between_members_as_percent_of_their_mean_size": 4.0}, "r²SCAN-D4 against ωB97M-V": {"on_each_member's_sign": {"agree": 4, "disagree": 0}, "on_each_pair's_order": {"agree": 6, "disagree": 0}, "mean_difference": 0.0025, "mean_absolute_difference_as_percent_of_the_mean_size": 0.8, "mean_absolute_difference_in_changes_between_members_as_percent_of_their_mean_size": 7.3}, "B2GP-PLYP-D3(BJ) against ωB97M-V": {"on_each_member's_sign": {"agree": 4, "disagree": 0}, "on_each_pair's_order": {"agree": 6, "disagree": 0}, "mean_difference": -0.08, "mean_absolute_difference_as_percent_of_the_mean_size": 0.7, "mean_absolute_difference_in_changes_between_members_as_percent_of_their_mean_size": 3.1}, "CCSD(T) against ωB97M-V": {"on_each_member's_sign": {"agree": 4, "disagree": 0}, "on_each_pair's_order": {"agree": 6, "disagree": 0}, "mean_difference": 0.045, "mean_absolute_difference_as_percent_of_the_mean_size": 0.4, "mean_absolute_difference_in_changes_between_members_as_percent_of_their_mean_size": 2.4}}}, {"quantity": "the threshold at 0 K of dissociative attachment, with the electron on what remains, in eV", "methods_and_checks": ["A threshold is the least energy that an electron has to bring for the parts at rest, with no barrier or resonance calculated, and a negative one means that the step gives out energy. Single points in PySCF, in a triple-zeta basis with diffuse functions (quadruple zeta for CCSD(T)), on ωB97X-D3(BJ) structures, with a shared spin–orbit shift and, unless the value is vertical, zero-point energy. A member may never have been made. Each ion has the lowest form that any start reached. Other isomers weren't searched for, and may lie lower. Thresholds of attachment aren't checked against measurements."], "members": [{"member": "e⁻ + AlH2I → AlHI⁻ + H (X = H)", "ωB97M-V": 1.59, "PBE0-D3(BJ)": 1.5, "r²SCAN-D4": 1.64, "B2GP-PLYP-D3(BJ)": 1.64, "CCSD(T)": 1.6}, {"member": "e⁻ + AlMe2I → AlMeI⁻ + CH3 (X = Me)", "ωB97M-V": 1.71, "PBE0-D3(BJ)": 1.66, "r²SCAN-D4": 1.63, "B2GP-PLYP-D3(BJ)": 1.7, "CCSD(T)": 1.63}, {"member": "e⁻ + AlF2I → AlFI⁻ + F (X = F)", "ωB97M-V": 4.03, "PBE0-D3(BJ)": 3.95, "r²SCAN-D4": 4.21, "B2GP-PLYP-D3(BJ)": 4.17, "CCSD(T)": 4.18}, {"member": "e⁻ + AlBr2I → AlBrI⁻ + Br (X = Br)", "ωB97M-V": 1.45, "PBE0-D3(BJ)": 1.59, "r²SCAN-D4": 1.76, "B2GP-PLYP-D3(BJ)": 1.62, "CCSD(T)": 1.57}], "agreement": {"margin": 0.05, "all methods": {"on_each_member's_sign": {"agree": 4, "disagree": 0}, "on_each_pair's_order": {"agree": 3, "disagree": 2, "too_close_to_tell": 1}}, "PBE0-D3(BJ) against ωB97M-V": {"on_each_member's_sign": {"agree": 4, "disagree": 0}, "on_each_pair's_order": {"agree": 5, "disagree": 1}, "mean_difference": -0.02, "mean_absolute_difference_as_percent_of_the_mean_size": 4.1, "mean_absolute_difference_in_changes_between_members_as_percent_of_their_mean_size": 9.2}, "r²SCAN-D4 against ωB97M-V": {"on_each_member's_sign": {"agree": 4, "disagree": 0}, "on_each_pair's_order": {"agree": 3, "disagree": 2, "too_close_to_tell": 1}, "mean_difference": 0.115, "mean_absolute_difference_as_percent_of_the_mean_size": 7.1, "mean_absolute_difference_in_changes_between_members_as_percent_of_their_mean_size": 16.5}, "B2GP-PLYP-D3(BJ) against ωB97M-V": {"on_each_member's_sign": {"agree": 4, "disagree": 0}, "on_each_pair's_order": {"agree": 5, "disagree": 0, "too_close_to_tell": 1}, "mean_difference": 0.0875, "mean_absolute_difference_as_percent_of_the_mean_size": 4.2, "mean_absolute_difference_in_changes_between_members_as_percent_of_their_mean_size": 8.0}, "CCSD(T) against ωB97M-V": {"on_each_member's_sign": {"agree": 4, "disagree": 0}, "on_each_pair's_order": {"agree": 4, "disagree": 0, "too_close_to_tell": 2}, "mean_difference": 0.05, "mean_absolute_difference_as_percent_of_the_mean_size": 4.1, "mean_absolute_difference_in_changes_between_members_as_percent_of_their_mean_size": 10.2}}}]}